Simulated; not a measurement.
{"film": "amorphous In–Ga–Zn oxide (In:Ga:Zn = 4:2:3)", "defect": "an oxygen vacancy", "method": "Plane-wave PAW DFT in VASP 6.6.1, with the potentials In_d, Ga_d_GW, Zn, O and H, at 450 eV, in a periodic amorphous cell of about 72 metal atoms, made self-consistent at the one k-point (¼, ¼, ¼). Each run begins with a rough one in PBEsol, which in a charged cell gives a BRMIX warning, as it starts from neutral atoms. Every run is a single point at a structure that r²SCAN relaxed in our DFT code, in a cell that a learned potential had quenched. A defect's structure is a minimum from a search about one site. It needn't be the lowest there, nor its charge the stable one. The cell has one defect for about 100 O, and a uniform background cancels any charge. Its O are matched to the perfect film's by the least movement, which also names any vacant site, and a distance from the defect is from the nearest of that site and its H. The O K edge is the absorption of X-rays by one O's 1s electron, in the dipole approximation, as the mean of three polarisations. The cell is made self-consistent, without spin, with a whole 1s electron or half of one taken from that O and from the cell, in the meta-GGA r²SCAN or LAK. With that density held, the empty levels are found at four special k-points. A line's energy is its level, plus the cost in total energy of the whole hole in the same functional, plus one constant for each method, which puts crystalline ZnO's highest peak at 537.6 eV, the median of seven published spectra, which span 1.1 eV. Lines are Gaussians, 1 eV wide at half height, and there are no vibrations or excitations of a second electron. Everything is for 528 to 548 eV. The edge is where the cross-section first reaches 0.25 Mb, the mean energy is weighted by it, and a peak is a maximum that stands out by 3% of the highest. An initial-state shift is the depth of r²SCAN's 1s level with no hole, less the mean in the perfect cell. For that, the levels of the half of the atoms that lie furthest from the defect are aligned with the perfect cell's. The O is the hydroxyl's, or at a vacancy the one within 4 Å whose level the vacancy changes most, up or down. It's compared with the O at the same site of the perfect film. A film's spectrum would be the mean over all its O. The initial-state shifts aren't corrected for the charged defect's periodic images or background. In, Ga and Zn count as bonded to O within 2.65, 2.35 and 2.5 Å, and to H within 2.45, 2.2 and 2.25, and H to O within 1.3.", "film's_making": "The film is modelled by 6 cubic, periodic and stoichiometric cells of 168 atoms, with no surface and no hydrogen of their own. A learned potential cooled each from a melt, at 10 K/ps from 1,900 to 700 K, at no pressure. 2 more of this film's cells were dropped for beginning to crystallise. r²SCAN relaxed the cells to zero pressure, though a cube keeps a shear stress of about 1 GPa, and aged them: it put a vacancy (neutral, and +2) or a proton at each O, or a hydride beside each metal atom, relaxed, undid that and relaxed again, and kept any form that was over 0.04 eV lower with no O–O or metal–metal bond. A wider search can still find lower ones. A sputtered or ALD film isn't made so, and its structure may differ.", "known_errors": "At three sites in r²SCAN with a whole hole, a 3×3×3 mesh in place of the four k-points changed the cross-section by 1% on average, and moved the edge and peaks by at most 0.1 eV, though a faint peak can come or go. No larger cell was tried, and no second code has repeated a spectrum.", "lab_check": "Six measured peaks of crystalline β-Ga₂O₃, In₂O₃ and Mg(OH)₂ were compared with our nearest ones. On the scale that we had fixed beforehand, from the highest peaks of ZnO and MgO, r²SCAN's with a whole hole were 1.0 eV off on average, or 30% of the peaks' spacing, which misses our bar of 15%. That matched different peaks of MgO, so after seeing the spectra we set the scale here on ZnO alone. On it the miss is 0.5 eV (15%) with a whole hole in either functional, which is no fresh test. Half a hole does as well on the oxides, but gives no separate first peak in the hydroxide. The heights weren't checked, and we found no measured spectrum of a film like these or of a defect.", "series": "O K edges: oxygen vacancies in amorphous In–Ga–Zn oxide (In:Ga:Zn = 4:2:3)", "cell": {"name": "cell 2, site 78", "atoms_with_no_defect": "In32 Ga16 Zn24 O96", "side_Å": 12.93, "film's_density_g/cm³": 6.04}, "charge": "+2", "metals_about_the_vacant_site_in_the_perfect_film": "In2GaZn", "atoms_within_4_Å_of_the_defect_or_described_below,_by_their_numbers_in_this_cell,_xyz_in_Å": "the vacant site: 0.00 0.00 0.00; Zn 67: -1.00 -0.02 -1.73; O 156: 0.70 1.66 0.95; O 126: -2.10 0.71 -0.23; O 162: 1.80 -1.38 -0.06; In 11: -0.03 -2.18 0.63; In 4: -1.29 1.22 1.63; Ga 39: 0.73 2.25 -0.81; Ga 43: 2.09 -0.47 -1.65; O 115: 0.53 -0.78 -2.59; O 123: -0.59 1.92 -2.13; O 82: 2.16 1.41 -1.66; O 90: -0.54 -2.93 -1.24; O 99: -0.46 0.25 3.26; O 145: -1.75 -2.13 1.90; O 143: 0.98 -2.09 2.51; O 74: -2.57 -1.09 -2.33; In 1: 2.85 -1.69 1.74; In 31: -2.47 2.65 -1.20; O 88: -0.22 3.82 -0.36; In 8: 2.52 2.22 2.00; O 95: 3.49 0.30 1.93", "O": "atom 126", "is": "the most changed O within 4 Å", "neighbours_(and_how_many_O_each_metal_has)": "Zn at 2.00 Å (4 O), In at 2.09 Å (5 O), In at 2.20 Å (5 O), In at 2.45 Å (6 O)", "from_the_defect_Å": 2.23, "in_the_perfect_film": "In at 2.10 Å (6 O), In at 2.11 Å (6 O), In at 2.17 Å (6 O), Zn at 2.34 Å (5 O)", "moved_from_there_Å": 0.46, "initial-state_shift_in_r²SCAN_eV": 0.41, "of_which_the_change_from_the_perfect_film_eV": 0.95, "absorption_in_the_perfect_film": {"cross-section_in_Mb_at_every_0.5_eV_from_528_eV": {"r²SCAN, whole hole": "0.00 0.00 0.00 0.00 0.01 0.05 0.14 0.30 0.53 0.80 0.97 0.94 0.75 0.59 0.54 0.52 0.54 0.52 0.52 0.62 0.72 0.81 0.89 0.84 0.74 0.74 0.69 0.54 0.46 0.41 0.35 0.29 0.26 0.23 0.22 0.23 0.27 0.28 0.31 0.34 0.33", "r²SCAN, half a hole": "0.00 0.00 0.00 0.01 0.04 0.09 0.18 0.33 0.54 0.78 1.00 1.04 0.87 0.69 0.62 0.63 0.60 0.56 0.61 0.68 0.75 0.90 1.02 1.00 1.02 1.01 0.87 0.73 0.62 0.52 0.43 0.38 0.32 0.27 0.27 0.30 0.31 0.34 0.37 0.36 0.33", "LAK, whole hole": "0.00 0.00 0.00 0.00 0.02 0.05 0.15 0.31 0.52 0.76 0.92 0.90 0.75 0.59 0.52 0.51 0.53 0.51 0.51 0.60 0.69 0.79 0.86 0.80 0.70 0.69 0.64 0.53 0.46 0.40 0.34 0.29 0.26 0.24 0.23 0.24 0.27 0.28 0.32 0.34 0.32"}, "peaks_in_eV_(and_Mb)": {"r²SCAN, whole hole": "533.1 (0.98), 539.1 (0.89)", "r²SCAN, half a hole": "533.3 (1.06), 540.2 (1.03), 547.1 (0.37)", "LAK, whole hole": "533.2 (0.93), 539.0 (0.87)"}, "edge_eV": {"r²SCAN, whole hole": 531.36, "r²SCAN, half a hole": 531.26, "LAK, whole hole": 531.34}, "mean_energy_eV": {"r²SCAN, whole hole": 538.27, "r²SCAN, half a hole": 538.45, "LAK, whole hole": 538.3}}, "absorption_with_the_defect": {"cross-section_in_Mb_at_every_0.5_eV_from_528_eV": {"r²SCAN, whole hole": "0.00 0.00 0.00 0.00 0.01 0.06 0.14 0.29 0.60 0.92 1.04 1.05 0.93 0.75 0.58 0.51 0.52 0.53 0.52 0.55 0.68 0.78 0.72 0.62 0.55 0.47 0.44 0.45 0.44 0.42 0.40 0.36 0.33 0.32 0.34 0.37 0.32 0.27 0.27 0.31 0.35", "r²SCAN, half a hole": "0.00 0.00 0.00 0.01 0.03 0.09 0.20 0.38 0.63 0.86 1.04 1.18 1.14 0.91 0.71 0.64 0.64 0.62 0.62 0.70 0.83 0.88 0.86 0.79 0.67 0.59 0.58 0.55 0.53 0.52 0.47 0.42 0.38 0.40 0.45 0.41 0.33 0.31 0.33 0.37 0.38", "LAK, whole hole": "0.00 0.00 0.00 0.00 0.02 0.08 0.16 0.31 0.62 0.90 0.98 1.00 0.91 0.74 0.57 0.50 0.51 0.52 0.51 0.55 0.66 0.75 0.69 0.59 0.52 0.45 0.42 0.43 0.41 0.40 0.39 0.36 0.33 0.31 0.33 0.36 0.32 0.26 0.27 0.30 0.34"}, "peaks_in_eV_(and_Mb)": {"r²SCAN, whole hole": "533.3 (1.06), 538.5 (0.78), 545.5 (0.37)", "r²SCAN, half a hole": "533.7 (1.20), 538.5 (0.88), 545.1 (0.45)", "LAK, whole hole": "533.3 (1.01), 538.5 (0.75), 545.5 (0.36)"}, "edge_eV": {"r²SCAN, whole hole": 531.42, "r²SCAN, half a hole": 531.15, "LAK, whole hole": 531.36}, "mean_energy_eV": {"r²SCAN, whole hole": 538.11, "r²SCAN, half a hole": 538.21, "LAK, whole hole": 538.09}}, "change_from_the_perfect_film_eV": {"edge": {"r²SCAN, whole hole": 0.05, "r²SCAN, half a hole": -0.11, "LAK, whole hole": 0.02}, "mean energy": {"r²SCAN, whole hole": -0.16, "r²SCAN, half a hole": -0.24, "LAK, whole hole": -0.21}}, "run_times": ["r²SCAN ground state, with core levels and field gradients, in VASP, 2 runs (167 to 168 atoms): 508 to 645 s each on 16 vCPUs (Intel Xeon).", "r²SCAN single point with a core hole, and its absorption at that density, in VASP, 2 runs (167 to 168 atoms): 1,414 to 1,877 s each on 16 vCPUs (AMD EPYC, Intel Xeon).", "r²SCAN single point with half a core hole, and its absorption at that density, in VASP, 2 runs (167 to 168 atoms): 1,684 to 4,680 s each on 16 vCPUs (Intel Xeon).", "LAK single point with a core hole, and its absorption at that density, in VASP, 2 runs (167 to 168 atoms): 2,850 to 3,151 s each on 16 vCPUs (AMD EPYC).", "LAK ground state, with core levels and field gradients, in VASP, 2 runs (167 to 168 atoms): 656 to 813 s each on 16 vCPUs (AMD EPYC, Intel Xeon)."]}